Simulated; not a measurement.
{"series": "on α-cristobalite SiO₂(101) with 4.9 single silanols per nm²: BCl₃ binds at O–H and loses Cl as HCl, with or without a helper, whose own adsorption counts in energies from the gas", "what_changes": "the helping molecule", "about": "These values are gathered from the members' own records, and the series may have further members that aren't given here. A pair of members is compared in the methods that have both. The methods disagree on it if two put it in opposite orders, each by more than any stated margin, and it's otherwise too close to tell if one is within that margin. Signs are counted likewise. A percentage is null where the mean size is within the margin. Agreement between methods doesn't show that they're right.", "quantities": [{"quantity": "the barrier from the lowest earlier minimum on the surface to the saddle, in eV", "methods_and_checks": ["Plane-wave PAW DFT on slabs in VASP 6.6.1, with no zero-point terms. A learned potential proposed the structures, r²SCAN+rVV10 converged them, and any other method is a single point on those. This sort of step missed our check against measurements. Against 4 measured apparent activation energies, of silanes with silica's OH and of water with Al–CH₃, with zero-point terms added, r²SCAN+rVV10 was off by 0.27 eV on average (31% of their mean size), and too low in 2. On the same structures the error was 0.26 eV (30%) in HSE06-D3(BJ), 0.28 eV (33%) in rev-vdW-DF2, 0.48 eV (56%) in RPBE. Of 5 differences over 0.3 eV between those cases, r²SCAN+rVV10 had the right sign in 3, and was off by 0.45 eV (55%) on average. One reference was measured in supercritical CO₂, and one is our slope through two measured rates. No barrier of a metal precursor, or on a nitride, was checked. As a rough test of energies, one molecule's ligand exchanges in r²SCAN+rVV10 released this share of a whole cycle's measured heat, which includes the film's condensation: 72% for Al₂O₃. These checks, and any counts of repeated searches, are from calculations in our DFT code, another code. On our DFT code's structures for 81 cases, VASP's barriers and energies differed from that code's by a mean 0.016 eV in r²SCAN+rVV10 (1.4% of their mean size), by 0.009 eV or less in HSE06-D3(BJ) and RPBE (under 1%), and by 0.031 eV in rev-vdW-DF2 (3%). In the 38 quickest of 64 cases that were repeated whole, r²SCAN+rVV10's values differed by a median 0.013 eV (1%). But three of those searches ended with another path or site, and had values up to fourfold, or 1.5 eV, apart. RPBE has no dispersion term, so can put a state that dispersion binds, as it does a large adsorbed molecule, far too high. The methods' agreement is therefore also counted without it. A value “on a cluster” is a hybrid's on the slab, corrected to the named method on a cluster that is cut from it, and so isn't independent of that hybrid's."], "members": [{"member": "one H₂O from the gas, which passes the proton on", "note": "Its own record lists a doubt. Its barrier is out of a deeper well, in which a bond has already changed.", "r²SCAN+rVV10": 0.52, "CCSD(T) on a cluster": 0.52, "HSE06-D3(BJ)": 0.56, "rev-vdW-DF2": 0.53, "RPBE": 0.28, "ωB97M-V on a cluster": 0.55}, {"member": "one MeNH₂ from the gas, which leaves bound to the hydrogen halide", "note": "Only a later part of the step has a saddle."}, {"member": "one NH₃ from the gas, which leaves bound to the hydrogen halide", "note": "Only a later part of the step has a saddle."}, {"member": "one NMe₃ from the gas, which leaves bound to the hydrogen halide", "note": "Its own record lists a doubt.", "r²SCAN+rVV10": 0.89, "CCSD(T) on a cluster": 1.0, "HSE06-D3(BJ)": 0.85, "rev-vdW-DF2": 0.8, "RPBE": 0.59, "ωB97M-V on a cluster": 0.91}, {"member": "one pyridine from the gas, which leaves bound to the hydrogen halide", "note": "Only a later part of the step has a saddle."}], "agreement": {"margin": 0.03, "all methods but CCSD(T) on a cluster and RPBE and ωB97M-V on a cluster": {"on_each_member's_sign": {"agree": 2, "disagree": 0}, "on_each_pair's_order": {"agree": 1, "disagree": 0}}, "all methods": {"on_each_member's_sign": {"agree": 2, "disagree": 0}, "on_each_pair's_order": {"agree": 1, "disagree": 0}}, "HSE06-D3(BJ) against r²SCAN+rVV10": {"on_each_member's_sign": {"agree": 2, "disagree": 0}, "on_each_pair's_order": {"agree": 1, "disagree": 0}, "mean_difference": 0.0, "mean_absolute_difference_as_percent_of_the_mean_size": 5.7, "mean_absolute_difference_in_changes_between_members_as_percent_of_their_mean_size": 21.6}, "rev-vdW-DF2 against r²SCAN+rVV10": {"on_each_member's_sign": {"agree": 2, "disagree": 0}, "on_each_pair's_order": {"agree": 1, "disagree": 0}, "mean_difference": -0.04, "mean_absolute_difference_as_percent_of_the_mean_size": 7.1, "mean_absolute_difference_in_changes_between_members_as_percent_of_their_mean_size": 27.0}, "CCSD(T) on a cluster against r²SCAN+rVV10": {"on_each_member's_sign": {"agree": 2, "disagree": 0}, "on_each_pair's_order": {"agree": 1, "disagree": 0}, "mean_difference": 0.055, "mean_absolute_difference_as_percent_of_the_mean_size": 7.8, "mean_absolute_difference_in_changes_between_members_as_percent_of_their_mean_size": 29.7}, "RPBE against r²SCAN+rVV10": {"on_each_member's_sign": {"agree": 2, "disagree": 0}, "on_each_pair's_order": {"agree": 1, "disagree": 0}, "mean_difference": -0.27, "mean_absolute_difference_as_percent_of_the_mean_size": 38.3, "mean_absolute_difference_in_changes_between_members_as_percent_of_their_mean_size": 16.2}, "ωB97M-V on a cluster against r²SCAN+rVV10": {"on_each_member's_sign": {"agree": 2, "disagree": 0}, "on_each_pair's_order": {"agree": 1, "disagree": 0}, "mean_difference": 0.025, "mean_absolute_difference_as_percent_of_the_mean_size": 3.5, "mean_absolute_difference_in_changes_between_members_as_percent_of_their_mean_size": 2.7}}}, {"quantity": "the largest rise on the whole way from the reactants to the products, any desorption included, in eV", "methods_and_checks": ["Plane-wave PAW DFT on slabs in VASP 6.6.1, with no zero-point terms. A learned potential proposed the structures, r²SCAN+rVV10 converged them, and any other method is a single point on those. This sort of step missed our check against measurements. Against 4 measured apparent activation energies, of silanes with silica's OH and of water with Al–CH₃, with zero-point terms added, r²SCAN+rVV10 was off by 0.27 eV on average (31% of their mean size), and too low in 2. On the same structures the error was 0.26 eV (30%) in HSE06-D3(BJ), 0.28 eV (33%) in rev-vdW-DF2, 0.48 eV (56%) in RPBE. Of 5 differences over 0.3 eV between those cases, r²SCAN+rVV10 had the right sign in 3, and was off by 0.45 eV (55%) on average. One reference was measured in supercritical CO₂, and one is our slope through two measured rates. No barrier of a metal precursor, or on a nitride, was checked. As a rough test of energies, one molecule's ligand exchanges in r²SCAN+rVV10 released this share of a whole cycle's measured heat, which includes the film's condensation: 72% for Al₂O₃. These checks, and any counts of repeated searches, are from calculations in our DFT code, another code. On our DFT code's structures for 81 cases, VASP's barriers and energies differed from that code's by a mean 0.016 eV in r²SCAN+rVV10 (1.4% of their mean size), by 0.009 eV or less in HSE06-D3(BJ) and RPBE (under 1%), and by 0.031 eV in rev-vdW-DF2 (3%). In the 38 quickest of 64 cases that were repeated whole, r²SCAN+rVV10's values differed by a median 0.013 eV (1%). But three of those searches ended with another path or site, and had values up to fourfold, or 1.5 eV, apart. RPBE has no dispersion term, so can put a state that dispersion binds, as it does a large adsorbed molecule, far too high. The methods' agreement is therefore also counted without it. A value “on a cluster” is a hybrid's on the slab, corrected to the named method on a cluster that is cut from it, and so isn't independent of that hybrid's."], "members": [{"member": "one H₂O from the gas, which passes the proton on", "note": "Its own record lists a doubt. Its barrier is out of a deeper well, in which a bond has already changed.", "r²SCAN+rVV10": 1.36, "CCSD(T) on a cluster": 1.07, "HSE06-D3(BJ)": 1.3, "rev-vdW-DF2": 1.23, "RPBE": 0.28, "ωB97M-V on a cluster": 1.19}, {"member": "one MeNH₂ from the gas, which leaves bound to the hydrogen halide", "note": "Only a later part of the step has a saddle."}, {"member": "one NH₃ from the gas, which leaves bound to the hydrogen halide", "note": "Only a later part of the step has a saddle."}, {"member": "one NMe₃ from the gas, which leaves bound to the hydrogen halide", "note": "Its own record lists a doubt.", "r²SCAN+rVV10": 1.47, "CCSD(T) on a cluster": 1.59, "HSE06-D3(BJ)": 1.53, "rev-vdW-DF2": 1.4, "RPBE": 0.59, "ωB97M-V on a cluster": 1.63}, {"member": "one pyridine from the gas, which leaves bound to the hydrogen halide", "note": "Only a later part of the step has a saddle."}], "agreement": {"margin": 0.03, "all methods but CCSD(T) on a cluster and RPBE and ωB97M-V on a cluster": {"on_each_member's_sign": {"agree": 2, "disagree": 0}, "on_each_pair's_order": {"agree": 1, "disagree": 0}}, "all methods": {"on_each_member's_sign": {"agree": 2, "disagree": 0}, "on_each_pair's_order": {"agree": 1, "disagree": 0}}, "HSE06-D3(BJ) against r²SCAN+rVV10": {"on_each_member's_sign": {"agree": 2, "disagree": 0}, "on_each_pair's_order": {"agree": 1, "disagree": 0}, "mean_difference": 0.0, "mean_absolute_difference_as_percent_of_the_mean_size": 4.2, "mean_absolute_difference_in_changes_between_members_as_percent_of_their_mean_size": 109.1}, "rev-vdW-DF2 against r²SCAN+rVV10": {"on_each_member's_sign": {"agree": 2, "disagree": 0}, "on_each_pair's_order": {"agree": 1, "disagree": 0}, "mean_difference": -0.1, "mean_absolute_difference_as_percent_of_the_mean_size": 7.1, "mean_absolute_difference_in_changes_between_members_as_percent_of_their_mean_size": 54.5}, "CCSD(T) on a cluster against r²SCAN+rVV10": {"on_each_member's_sign": {"agree": 2, "disagree": 0}, "on_each_pair's_order": {"agree": 1, "disagree": 0}, "mean_difference": -0.085, "mean_absolute_difference_as_percent_of_the_mean_size": 14.5, "mean_absolute_difference_in_changes_between_members_as_percent_of_their_mean_size": 372.7}, "RPBE against r²SCAN+rVV10": {"on_each_member's_sign": {"agree": 2, "disagree": 0}, "on_each_pair's_order": {"agree": 1, "disagree": 0}, "mean_difference": -0.98, "mean_absolute_difference_as_percent_of_the_mean_size": 69.3, "mean_absolute_difference_in_changes_between_members_as_percent_of_their_mean_size": 181.8}, "ωB97M-V on a cluster against r²SCAN+rVV10": {"on_each_member's_sign": {"agree": 2, "disagree": 0}, "on_each_pair's_order": {"agree": 1, "disagree": 0}, "mean_difference": -0.005, "mean_absolute_difference_as_percent_of_the_mean_size": 11.7, "mean_absolute_difference_in_changes_between_members_as_percent_of_their_mean_size": 300.0}}}, {"quantity": "the saddle's energy from the gas, in eV", "methods_and_checks": ["Plane-wave PAW DFT on slabs in VASP 6.6.1, with no zero-point terms. A learned potential proposed the structures, r²SCAN+rVV10 converged them, and any other method is a single point on those. This sort of step missed our check against measurements. Against 4 measured apparent activation energies, of silanes with silica's OH and of water with Al–CH₃, with zero-point terms added, r²SCAN+rVV10 was off by 0.27 eV on average (31% of their mean size), and too low in 2. On the same structures the error was 0.26 eV (30%) in HSE06-D3(BJ), 0.28 eV (33%) in rev-vdW-DF2, 0.48 eV (56%) in RPBE. Of 5 differences over 0.3 eV between those cases, r²SCAN+rVV10 had the right sign in 3, and was off by 0.45 eV (55%) on average. One reference was measured in supercritical CO₂, and one is our slope through two measured rates. No barrier of a metal precursor, or on a nitride, was checked. As a rough test of energies, one molecule's ligand exchanges in r²SCAN+rVV10 released this share of a whole cycle's measured heat, which includes the film's condensation: 72% for Al₂O₃. These checks, and any counts of repeated searches, are from calculations in our DFT code, another code. On our DFT code's structures for 81 cases, VASP's barriers and energies differed from that code's by a mean 0.016 eV in r²SCAN+rVV10 (1.4% of their mean size), by 0.009 eV or less in HSE06-D3(BJ) and RPBE (under 1%), and by 0.031 eV in rev-vdW-DF2 (3%). In the 38 quickest of 64 cases that were repeated whole, r²SCAN+rVV10's values differed by a median 0.013 eV (1%). But three of those searches ended with another path or site, and had values up to fourfold, or 1.5 eV, apart. RPBE has no dispersion term, so can put a state that dispersion binds, as it does a large adsorbed molecule, far too high. The methods' agreement is therefore also counted without it. A value “on a cluster” is a hybrid's on the slab, corrected to the named method on a cluster that is cut from it, and so isn't independent of that hybrid's."], "members": [{"member": "one H₂O from the gas, which passes the proton on", "note": "Its own record lists a doubt. Its barrier is out of a deeper well, in which a bond has already changed.", "r²SCAN+rVV10": -1.46, "CCSD(T) on a cluster": -1.29, "HSE06-D3(BJ)": -1.42, "rev-vdW-DF2": -1.29, "RPBE": -0.03, "ωB97M-V on a cluster": -1.37}, {"member": "one MeNH₂ from the gas, which leaves bound to the hydrogen halide", "note": "Only a later part of the step has a saddle."}, {"member": "one NH₃ from the gas, which leaves bound to the hydrogen halide", "note": "Only a later part of the step has a saddle."}, {"member": "one NMe₃ from the gas, which leaves bound to the hydrogen halide", "note": "Its own record lists a doubt.", "r²SCAN+rVV10": -1.27, "CCSD(T) on a cluster": -1.29, "HSE06-D3(BJ)": -1.29, "rev-vdW-DF2": -1.2, "RPBE": -0.02, "ωB97M-V on a cluster": -1.32}, {"member": "one pyridine from the gas, which leaves bound to the hydrogen halide", "note": "Only a later part of the step has a saddle."}], "agreement": {"margin": 0.03, "all methods but CCSD(T) on a cluster and RPBE and ωB97M-V on a cluster": {"on_each_member's_sign": {"agree": 2, "disagree": 0}, "on_each_pair's_order": {"agree": 1, "disagree": 0}}, "all methods": {"on_each_member's_sign": {"agree": 0, "disagree": 0, "too_close_to_tell": 2}, "on_each_pair's_order": {"agree": 0, "disagree": 0, "too_close_to_tell": 1}}, "HSE06-D3(BJ) against r²SCAN+rVV10": {"on_each_member's_sign": {"agree": 2, "disagree": 0}, "on_each_pair's_order": {"agree": 1, "disagree": 0}, "mean_difference": 0.01, "mean_absolute_difference_as_percent_of_the_mean_size": 2.2, "mean_absolute_difference_in_changes_between_members_as_percent_of_their_mean_size": 31.6}, "rev-vdW-DF2 against r²SCAN+rVV10": {"on_each_member's_sign": {"agree": 2, "disagree": 0}, "on_each_pair's_order": {"agree": 1, "disagree": 0}, "mean_difference": 0.12, "mean_absolute_difference_as_percent_of_the_mean_size": 8.8, "mean_absolute_difference_in_changes_between_members_as_percent_of_their_mean_size": 52.6}, "CCSD(T) on a cluster against r²SCAN+rVV10": {"on_each_member's_sign": {"agree": 2, "disagree": 0}, "on_each_pair's_order": {"agree": 0, "disagree": 0, "too_close_to_tell": 1}, "mean_difference": 0.075, "mean_absolute_difference_as_percent_of_the_mean_size": 7.0, "mean_absolute_difference_in_changes_between_members_as_percent_of_their_mean_size": 100.0}, "RPBE against r²SCAN+rVV10": {"on_each_member's_sign": {"agree": 0, "disagree": 0, "too_close_to_tell": 2}, "on_each_pair's_order": {"agree": 0, "disagree": 0, "too_close_to_tell": 1}, "mean_difference": 1.34, "mean_absolute_difference_as_percent_of_the_mean_size": 98.2, "mean_absolute_difference_in_changes_between_members_as_percent_of_their_mean_size": 94.7}, "ωB97M-V on a cluster against r²SCAN+rVV10": {"on_each_member's_sign": {"agree": 2, "disagree": 0}, "on_each_pair's_order": {"agree": 1, "disagree": 0}, "mean_difference": 0.02, "mean_absolute_difference_as_percent_of_the_mean_size": 5.1, "mean_absolute_difference_in_changes_between_members_as_percent_of_their_mean_size": 73.7}}}, {"quantity": "the adsorption energy, in eV", "methods_and_checks": ["Plane-wave PAW DFT on slabs in VASP 6.6.1, with no zero-point terms. A learned potential proposed the structures, r²SCAN+rVV10 converged them, and any other method is a single point on those. This sort of step missed our check against measurements. Against 4 measured apparent activation energies, of silanes with silica's OH and of water with Al–CH₃, with zero-point terms added, r²SCAN+rVV10 was off by 0.27 eV on average (31% of their mean size), and too low in 2. On the same structures the error was 0.26 eV (30%) in HSE06-D3(BJ), 0.28 eV (33%) in rev-vdW-DF2, 0.48 eV (56%) in RPBE. Of 5 differences over 0.3 eV between those cases, r²SCAN+rVV10 had the right sign in 3, and was off by 0.45 eV (55%) on average. One reference was measured in supercritical CO₂, and one is our slope through two measured rates. No barrier of a metal precursor, or on a nitride, was checked. As a rough test of energies, one molecule's ligand exchanges in r²SCAN+rVV10 released this share of a whole cycle's measured heat, which includes the film's condensation: 72% for Al₂O₃. These checks, and any counts of repeated searches, are from calculations in our DFT code, another code. On our DFT code's structures for 81 cases, VASP's barriers and energies differed from that code's by a mean 0.016 eV in r²SCAN+rVV10 (1.4% of their mean size), by 0.009 eV or less in HSE06-D3(BJ) and RPBE (under 1%), and by 0.031 eV in rev-vdW-DF2 (3%). In the 38 quickest of 64 cases that were repeated whole, r²SCAN+rVV10's values differed by a median 0.013 eV (1%). But three of those searches ended with another path or site, and had values up to fourfold, or 1.5 eV, apart. RPBE has no dispersion term, so can put a state that dispersion binds, as it does a large adsorbed molecule, far too high. The methods' agreement is therefore also counted without it. A value “on a cluster” is a hybrid's on the slab, corrected to the named method on a cluster that is cut from it, and so isn't independent of that hybrid's."], "members": [{"member": "one H₂O from the gas, which passes the proton on", "note": "Its own record lists a doubt. Its barrier is out of a deeper well, in which a bond has already changed.", "r²SCAN+rVV10": -1.56, "CCSD(T) on a cluster": -1.48, "HSE06-D3(BJ)": -1.58, "rev-vdW-DF2": -1.42, "RPBE": -0.24, "ωB97M-V on a cluster": -1.55}, {"member": "one MeNH₂ from the gas, which leaves bound to the hydrogen halide", "note": "Its own record lists a doubt. Its path starts with one bond already parted, for which no saddle was located. Its barrier is out of a deeper well, in which a bond has already changed.", "r²SCAN+rVV10": -2.27, "CCSD(T) on a cluster": -2.31, "HSE06-D3(BJ)": -2.34, "rev-vdW-DF2": -2.15, "RPBE": -1.13, "ωB97M-V on a cluster": -2.32}, {"member": "one NH₃ from the gas, which leaves bound to the hydrogen halide", "note": "Its own record lists a doubt. Its path starts with one bond already parted, for which no saddle was located. Its barrier is out of a deeper well, in which a bond has already changed.", "r²SCAN+rVV10": -1.4, "CCSD(T) on a cluster": -1.39, "HSE06-D3(BJ)": -1.43, "rev-vdW-DF2": -1.33, "RPBE": -0.07, "ωB97M-V on a cluster": -1.45}, {"member": "one NMe₃ from the gas, which leaves bound to the hydrogen halide", "note": "Its own record lists a doubt.", "r²SCAN+rVV10": -2.16, "CCSD(T) on a cluster": -2.29, "HSE06-D3(BJ)": -2.14, "rev-vdW-DF2": -2.0, "RPBE": -0.61, "ωB97M-V on a cluster": -2.24}, {"member": "one pyridine from the gas, which leaves bound to the hydrogen halide", "note": "Its own record lists a doubt. Its path starts with one bond already parted, for which no saddle was located. Its barrier is out of a deeper well, in which a bond has already changed.", "r²SCAN+rVV10": -2.28, "HSE06-D3(BJ)": -2.38, "rev-vdW-DF2": -2.14, "RPBE": -0.73, "ωB97M-V on a cluster": -2.36}], "agreement": {"margin": 0.03, "all methods but CCSD(T) on a cluster and RPBE and ωB97M-V on a cluster": {"on_each_member's_sign": {"agree": 5, "disagree": 0}, "on_each_pair's_order": {"agree": 9, "disagree": 0, "too_close_to_tell": 1}}, "all methods": {"on_each_member's_sign": {"agree": 5, "disagree": 0}, "on_each_pair's_order": {"agree": 8, "disagree": 1, "too_close_to_tell": 1}}, "HSE06-D3(BJ) against r²SCAN+rVV10": {"on_each_member's_sign": {"agree": 5, "disagree": 0}, "on_each_pair's_order": {"agree": 9, "disagree": 0, "too_close_to_tell": 1}, "mean_difference": -0.04, "mean_absolute_difference_as_percent_of_the_mean_size": 2.5, "mean_absolute_difference_in_changes_between_members_as_percent_of_their_mean_size": 11.7}, "rev-vdW-DF2 against r²SCAN+rVV10": {"on_each_member's_sign": {"agree": 5, "disagree": 0}, "on_each_pair's_order": {"agree": 9, "disagree": 0, "too_close_to_tell": 1}, "mean_difference": 0.126, "mean_absolute_difference_as_percent_of_the_mean_size": 6.5, "mean_absolute_difference_in_changes_between_members_as_percent_of_their_mean_size": 8.1}, "RPBE against r²SCAN+rVV10": {"on_each_member's_sign": {"agree": 5, "disagree": 0}, "on_each_pair's_order": {"agree": 9, "disagree": 0, "too_close_to_tell": 1}, "mean_difference": 1.38, "mean_absolute_difference_as_percent_of_the_mean_size": 71.3, "mean_absolute_difference_in_changes_between_members_as_percent_of_their_mean_size": 42.5}, "ωB97M-V on a cluster against r²SCAN+rVV10": {"on_each_member's_sign": {"agree": 5, "disagree": 0}, "on_each_pair's_order": {"agree": 9, "disagree": 0, "too_close_to_tell": 1}, "mean_difference": -0.05, "mean_absolute_difference_as_percent_of_the_mean_size": 2.8, "mean_absolute_difference_in_changes_between_members_as_percent_of_their_mean_size": 8.5}, "CCSD(T) on a cluster against r²SCAN+rVV10": {"on_each_member's_sign": {"agree": 4, "disagree": 0}, "on_each_pair's_order": {"agree": 5, "disagree": 0, "too_close_to_tell": 1}, "mean_difference": -0.02, "mean_absolute_difference_as_percent_of_the_mean_size": 3.5, "mean_absolute_difference_in_changes_between_members_as_percent_of_their_mean_size": 21.2}}}, {"quantity": "the reaction energy, in eV", "methods_and_checks": ["Plane-wave PAW DFT on slabs in VASP 6.6.1, with no zero-point terms. A learned potential proposed the structures, r²SCAN+rVV10 converged them, and any other method is a single point on those. This sort of step missed our check against measurements. Against 4 measured apparent activation energies, of silanes with silica's OH and of water with Al–CH₃, with zero-point terms added, r²SCAN+rVV10 was off by 0.27 eV on average (31% of their mean size), and too low in 2. On the same structures the error was 0.26 eV (30%) in HSE06-D3(BJ), 0.28 eV (33%) in rev-vdW-DF2, 0.48 eV (56%) in RPBE. Of 5 differences over 0.3 eV between those cases, r²SCAN+rVV10 had the right sign in 3, and was off by 0.45 eV (55%) on average. One reference was measured in supercritical CO₂, and one is our slope through two measured rates. No barrier of a metal precursor, or on a nitride, was checked. As a rough test of energies, one molecule's ligand exchanges in r²SCAN+rVV10 released this share of a whole cycle's measured heat, which includes the film's condensation: 72% for Al₂O₃. These checks, and any counts of repeated searches, are from calculations in our DFT code, another code. On our DFT code's structures for 81 cases, VASP's barriers and energies differed from that code's by a mean 0.016 eV in r²SCAN+rVV10 (1.4% of their mean size), by 0.009 eV or less in HSE06-D3(BJ) and RPBE (under 1%), and by 0.031 eV in rev-vdW-DF2 (3%). In the 38 quickest of 64 cases that were repeated whole, r²SCAN+rVV10's values differed by a median 0.013 eV (1%). But three of those searches ended with another path or site, and had values up to fourfold, or 1.5 eV, apart. RPBE has no dispersion term, so can put a state that dispersion binds, as it does a large adsorbed molecule, far too high. The methods' agreement is therefore also counted without it. A value “on a cluster” is a hybrid's on the slab, corrected to the named method on a cluster that is cut from it, and so isn't independent of that hybrid's."], "members": [{"member": "one H₂O from the gas, which passes the proton on", "note": "Its own record lists a doubt. In RPBE another of its products lies lower. Its barrier is out of a deeper well, in which a bond has already changed.", "r²SCAN+rVV10": -0.68, "HSE06-D3(BJ)": -0.71, "rev-vdW-DF2": -0.63, "RPBE": -0.25}, {"member": "one MeNH₂ from the gas, which leaves bound to the hydrogen halide", "note": "Its own record lists a doubt. Its barrier is out of a deeper well, in which a bond has already changed.", "r²SCAN+rVV10": -1.24, "CCSD(T) on a cluster": -1.1, "HSE06-D3(BJ)": -1.24, "rev-vdW-DF2": -1.14, "RPBE": -0.72, "ωB97M-V on a cluster": -1.14}, {"member": "one NH₃ from the gas, which leaves bound to the hydrogen halide", "note": "Its own record lists a doubt. In RPBE another of its products lies lower. Its barrier is out of a deeper well, in which a bond has already changed.", "r²SCAN+rVV10": -1.16, "HSE06-D3(BJ)": -1.16, "rev-vdW-DF2": -1.09, "RPBE": -0.6}, {"member": "one NMe₃ from the gas, which leaves bound to the hydrogen halide", "note": "Its own record lists a doubt. In RPBE another of its products lies lower.", "r²SCAN+rVV10": -1.46, "HSE06-D3(BJ)": -1.42, "rev-vdW-DF2": -1.35, "RPBE": -0.73}, {"member": "one pyridine from the gas, which leaves bound to the hydrogen halide", "note": "Its own record lists a doubt. Its barrier is out of a deeper well, in which a bond has already changed.", "r²SCAN+rVV10": -1.17, "HSE06-D3(BJ)": -1.19, "rev-vdW-DF2": -1.08, "RPBE": -0.66, "ωB97M-V on a cluster": -1.09}], "agreement": {"margin": 0.03, "all methods but RPBE and CCSD(T) on a cluster and ωB97M-V on a cluster": {"on_each_member's_sign": {"agree": 5, "disagree": 0}, "on_each_pair's_order": {"agree": 9, "disagree": 0, "too_close_to_tell": 1}}, "all methods": {"on_each_member's_sign": {"agree": 5, "disagree": 0}, "on_each_pair's_order": {"agree": 8, "disagree": 0, "too_close_to_tell": 2}}, "HSE06-D3(BJ) against r²SCAN+rVV10": {"on_each_member's_sign": {"agree": 5, "disagree": 0}, "on_each_pair's_order": {"agree": 9, "disagree": 0, "too_close_to_tell": 1}, "mean_difference": -0.002, "mean_absolute_difference_as_percent_of_the_mean_size": 1.6, "mean_absolute_difference_in_changes_between_members_as_percent_of_their_mean_size": 9.8}, "rev-vdW-DF2 against r²SCAN+rVV10": {"on_each_member's_sign": {"agree": 5, "disagree": 0}, "on_each_pair's_order": {"agree": 9, "disagree": 0, "too_close_to_tell": 1}, "mean_difference": 0.084, "mean_absolute_difference_as_percent_of_the_mean_size": 7.4, "mean_absolute_difference_in_changes_between_members_as_percent_of_their_mean_size": 9.1}, "RPBE against r²SCAN+rVV10": {"on_each_member's_sign": {"agree": 5, "disagree": 0}, "on_each_pair's_order": {"agree": 8, "disagree": 0, "too_close_to_tell": 2}, "mean_difference": 0.55, "mean_absolute_difference_as_percent_of_the_mean_size": 48.2, "mean_absolute_difference_in_changes_between_members_as_percent_of_their_mean_size": 39.6}, "ωB97M-V on a cluster against r²SCAN+rVV10": {"on_each_member's_sign": {"agree": 2, "disagree": 0}, "on_each_pair's_order": {"agree": 1, "disagree": 0}, "mean_difference": 0.09, "mean_absolute_difference_as_percent_of_the_mean_size": 7.5, "mean_absolute_difference_in_changes_between_members_as_percent_of_their_mean_size": 28.6}}}]}